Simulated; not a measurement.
{"formula": "HfTi2Ge", "space_group": "Cmcm", "property": "magnetic ground state among collinear orders", "method": {"name": "r²SCAN", "program": "dft", "known_error": "On metals with no moment on V to Ni or in an f shell in our tests, it told rightly whether a magnet has a net moment or is an antiferromagnet in 4 of 7, gave moments to 7 of 18 that have no magnetic order, and made weak magnets' moments several times too large. Its competing phases and elements may have used any of our builds. Put on one zero, their energies agreed within 0.13 meV per atom in nine of ten, but about one magnetic run in fifty ended in another state."}, "notes": ["The moments are spins alone, and a site's is that within a sphere whose radius is about 0.4 of its atom's shortest bond.", "A label such as Ti1 counts that element's sites, in the structure's order.", "The values with spin–orbit coupling rest on a further run, with no atom moved and the spins started along c. All the others leave it out."], "caution": "Some of these results are doubtful; see the notes after them.", "values": {"magnetic_order": "antiferromagnetic", "kind_of_order_is_decided_in_this_method": true, "net_moment_μB_per_formula_unit": 0.0, "site_moments_μB": {"Ti1": [0.62, -0.62], "Ti2": [0.55, -0.55]}, "with_spin_orbit": {"sizes_of_spin_moments_μB": {"Ti": 0.6}}, "without_it_on_the_same_k_points": {"sizes_of_spin_moments_μB": {"Ti": 0.6}}, "list_of_orders": [{"order": "the ground state's order (spins opposed in none of the Ti1–Ti2 pairs at 2.71 Å, all of the Ti1–Ti1 pairs at 2.84 Å, all of the Ti1–Ti2 pairs at 2.87 Å, all of the Ti2–Ti2 pairs at 2.90 Å and none of the Ti1–Ti2 pairs at 7.43 Å)", "energy_meV_per_magnetic_atom": -7.8}, {"order": "spins opposed in all of the Ti1–Ti1 pairs at 2.84 Å (0.5 μB on only half of the Ti)", "energy_meV_per_magnetic_atom": -7.5}, {"order": "spins opposed in none of the Ti1–Ti2 pairs at 2.71 Å, all of the Ti1–Ti1 pairs at 2.84 Å, all of the Ti1–Ti2 pairs at 2.87 Å, all of the Ti2–Ti2 pairs at 2.90 Å and all of the Ti1–Ti2 pairs at 7.43 Å (0.5 μB on Ti)", "energy_meV_per_magnetic_atom": -7.3}, {"order": "no moments", "energy_meV_per_magnetic_atom": 0}]}, "structure": {"cell": {"a": 3.831, "b": 19.346, "c": 3.819}, "sites": [["Hf", "4c", 0, 0.1966, 0.25], ["Ti", "4c", 0, 0.5574, 0.25], ["Ti", "4c", 0, 0.941, 0.25], ["Ge", "4c", 0, 0.3397, 0.25]], "relaxed_in": "r²SCAN", "starting_structure": "a calculated one from the Alexandria database"}, "ground_state": {"method": "r²SCAN", "program": "dft", "energy_above_hull_meV_per_atom": 4}, "notes_on_the_results": {"notes": ["By their coarse meshes of k-points, the list's energies can be several meV off.", "Spins are parallel out to 2.70 Å, and opposed in all of the Ti1–Ti1 pairs at 2.93 Å and in all of the Ti1–Ti2 pairs at 2.96 Å. The spins form (010) layers 2.2 to 7.4 Å apart, two up and two down. Only some starts reach its moments, and DFT often gives such a metal moments that the real one lacks, so this one's may not be real.", "This is the lowest state found from 23 collinear starts. The list's distances and energies, per Ti, are from rougher runs with fewer k-points, on the structure relaxed from parallel spins. With the two compared states relaxed and with the full k-points, this state lies 16.0 meV per Ti below the state without moments. The list leaves out further states, from −7.3 up."]}}